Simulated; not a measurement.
{"formula": "Sr2VO4", "space_group": "P2_1/c", "property": "altermagnetism and spin splitting", "method": {"name": "r²SCAN+U (U = 1 eV on V)", "program": "dft", "known_error": "Its classing of a given order agreed with a second analysis for all 137 antiferromagnets in our tests, so it is as sure as the calculated order and structure."}, "notes": ["These values belong to the calculated collinear order, which may well not be the real one, and another order would have others.", "In the calculated order, spins are opposed in all of the V–V pairs at 4.42 Å and in none at 4.88 Å. The real crystal's pattern can be another.", "The remaining notes are on the crystal's structure and ground state.", "r²SCAN+U can choose the wrong magnetic order, or give one to a crystal that really has none.", "A U can give moments to a compound with one d electron that really has none, as it does the metal SrVO₃, and VO₂, whose ions really pair."], "caution": "The crystal's structure or ground state is in some doubt; see the notes after the results.", "values": {"is_altermagnet": false, "largest_spin_moment_within_a_sphere_μB": 0.69, "best_other_order_less_best_altermagnet_meV_per_magnetic_atom": -1.0}, "structure": {"cell": {"a": 5.978, "b": 7.307, "c": 10.887, "beta": 116.88}, "sites": [["Sr", "4e", 0.012, 0.0061, 0.2996], ["Sr", "4e", 0.2965, 0.6536, 0.568], ["V", "4e", 0.3513, 0.218, 0.5835], ["O", "4e", 0.1404, 0.1641, 0.1332], ["O", "4e", 0.2694, 0.5148, 0.0719], ["O", "4e", 0.2783, 0.1619, 0.9249], ["O", "4e", 0.3159, 0.7398, 0.814]], "relaxed_in": "r²SCAN+U (U = 1 eV on V)", "starting_structure": "a guess, made by putting other elements into another crystal's structure, and relaxing or resizing it with learned potentials"}, "ground_state": {"method": "r²SCAN+U", "program": "dft", "energy_above_hull_meV_per_atom": 20, "magnetic_order": "antiferromagnetic", "kind_of_order_is_decided_in_this_method": false}, "notes_on_the_results": {"notes": ["It isn't an altermagnet, since an inversion takes one spin's atoms to the other's, which makes the two spins' bands the same at every k-point. Of the orders that were searched, the best altermagnet lies 1 meV per V higher. That compares the best order of each sort on the structure and k-points of the search's rougher runs, and so leaves out what each gains by relaxing.", "The remaining notes are on the crystal's structure and ground state.", "Another structure of this formula, a measured one (COD 1008477) in space group I4/mmm, lies 20 meV per atom below the crystal.", "The magnetic order is undecided, since the lowest states are too close to rank with confidence.", "The gap depends on the order: in r²SCAN+U and on the same k-points, another state, with a net moment of 1.0 μB per formula unit, has a gap that is 0.17 eV narrower."]}}